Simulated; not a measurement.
{"property": "core-level binding energies and their shifts (XPS)", "surface": "bare monoclinic HfO₂(-111)", "species": "N2H4 (hydrazine), adsorbed whole. 2 of its N are each bonded to 1 Hf of the surface. It donates 1 hydrogen bond.", "structure_from": "r²SCAN+rVV10 in our DFT code relaxed it, after a search with a learned potential. It's the lowest structure found in which the adsorbate stays whole, and its reactions, which may lead lower, weren't searched for. In that functional it lies at -2.09 eV from the clean slab and the free adsorbate.", "series": ["Core levels after adsorption of N2H4 on bare oxides, changing the oxide", "Core levels after adsorption of N2H4 on monoclinic HfO₂(-111), changing how the surface is ended"], "slab": "The slab was cut from the bulk crystal, with 3 trilayers, of which the lowest is held. Its back is bare and relaxed. Here its cell has 72 O, 36 Hf, 2 N and 4 H in all, on 1.31 nm², which makes 0.76 of the added species per nm².", "definition": "A binding energy is the energy that takes one electron out of that atom's core shell, with the other electrons relaxed and the nuclei held, as in the main line of an X-ray photoelectron spectrum (XPS). It counts from the clean face's vacuum level, with the substrate's own lines held where they are on the clean face, as spectra are aligned in practice. A measured spectrum counts from the sample's Fermi level, and so lies several eV lower, so it's the distances between the lines here, the substrate's included, that compare with one. A shift is this line less the other, so that a positive one is a higher binding energy. Its initial-state part is the change in the depth of the shell's Kohn–Sham level without a hole, and its final-state part is the rest, which is negative where the hole is better screened. Satellites, multiplets and vibrations are left out.", "method": "Plane-wave PAW DFT in VASP 6.6.1, in r²SCAN, HSE06 and PBEsol, all on that one structure, with a cutoff of 450 eV, real-space projectors, Gaussian smearing of 0.05 eV, the Γ point, and the Coulomb kernel cut off across the vacuum. The PAW files are O, Hf_sv_GW, N_GW and H. Each energy is the difference of two self-consistent total energies, with and without the hole (ΔSCF). The hole is spherical and has no spin, and the rest of the core is frozen. The runs have no spin. The electron leaves the slab. Our own classical correction turns the thin slab, with a hole in every cell, into a thick solid with one hole. It treats the hole as a charge in a layered dielectric (after Komsa and Pasquarello, Phys. Rev. Lett. 110, 095505, 2013), whose permittivity is the slab's own answer to a field in r²SCAN. With a hole the bands' fillings are held, with few or no empty bands, so VASP's warnings of too few bands and of their order are expected. The energy is minimised until a step gains under 3 meV, or for at most 16 steps (twice, if those still gain over 30), in PBEsol from the ground state's orbitals, and then in each other functional from the last one's. That aims at the state which grows out of the ground state, though where the hole pulls an empty level down, electrons can drift into it. Charges are Bader's, from critic2, and count the hole's own. They're only a rough guide to a shift, since a hole makes its atom's basin swell, and the border between two atoms of one element moves easily. So a species' gain of Bader electrons overstates what the hole draws from the slab, most of all where its atom is bonded to the surface. A bond here is a distance within about 0.4 Å of the sum of two covalent radii.", "scale": "The calculation gives only differences, so each functional is made to match one measured line of each element, which no shift depends on: N 1s at 405.52 eV in NH3 gas (as given by Jana and Herbert, 2023); Hf 4f7/2 at 14.2 eV from the Fermi level in hafnium (as given by the X-Ray Data Booklet), with HSE06 made to match r²SCAN on HfCl4 gas instead; O 1s at 539.9 eV in H2O gas (as given by Ozaki et al., 2016). ", "known_errors": "Our lab check was on OH, water and small molecules on oxides, half of them on TiO₂. r²SCAN missed 14 measured shifts between two lines of one element in one sample by 0.30 eV on average, or 11% of their mean size (HSE06 by 0.31 eV and PBEsol by 0.29 eV), and by 1.1 at most, and had the right sign in 14 of the 14 of 0.2 eV or more. It missed 4 distances between lines of unlike elements by 0.34 eV on average, or 0.16% (HSE06 by 0.26 eV and PBEsol by 0.53 eV), and by 0.5 at most. That met our own marks. It had no case like this one, with such a species on this sort of substrate, so these values' errors may be larger. A transition metal's own line in a compound is less sure: r²SCAN missed 6 measured shifts of Ti, Cr, Fe and Co between gases by 0.45 eV on average, or 18% (HSE06 by 0.30 eV). The scale of Hf is set in a metallic crystal, and carries over to other materials less well. On such scales r²SCAN's binding energies of gases were off from measurements by -0.1 to +0.1 eV for Sn, -1.2 to -0.3 eV for Ti, -1.1 to -0.3 eV for Cr, +0.3 to +0.4 eV for Fe and +0.2 to +0.9 eV for Co (at most 0.3%), and no other element was tested. A distance between such a line and another element's has that error too, and shifts between like compounds should be surer. On the molecules by which we chose the PAW files, r²SCAN's shifts differed on average from those of all-electron PySCF, whose whole core relaxes, by 0.04 eV for N (1%; 8 molecules; 0.02 eV in the final-state part alone), 0.04 eV for Hf (2%; 3 molecules; 0.25 eV in the final-state part alone) and 0.03 eV for O (2%; 8 molecules; 0.05 eV in the final-state part alone). In tests on a few insulators and semiconductors, a line moved by 0.03 eV on average and 0.16 at most with the holes twice as far apart, at the same coverage (21 holes, in PBEsol); by 0.03 eV on average and 0.10 at most with a thicker slab (9 holes, in PBEsol); by 0.01 eV on average and 0.08 at most with a finer k-mesh (15 holes, in PBEsol); by 0.03 eV on average and 0.13 at most with a cutoff of 600 eV and exact projectors (9 holes, in r²SCAN). Between our thin slabs of one compound, the distance of the substrate's own lines from each other varies by up to about 0.4 eV (0.7 in SrTiO₃). No shift of a surface species from a free molecule was checked against measurements, and such a one also has the error of the face's vacuum level. The lines are for this coverage, and include the field of the species in the other cells. In three PBEsol tests outside metals, a quarter of the coverage moved a line by 0.14 to 0.37 eV, or 14 to 27% of the species' change to the vacuum level. A line also depends on its structure: bonds 0.02 Å shorter moved one molecule's Hf 4f by 0.22 eV.", "substrate": {"about": "Its own lines are of a hole on one atom near the clean slab's middle, which is only 4 Å under its outermost atoms, moved by their initial-state shifts to the mean of that element's atoms there.", "binding_energy_eV": {"Hf 4f7/2": {"r²SCAN": 21.57, "HSE06": 21.54, "PBEsol": 21.24}, "O 1s": {"r²SCAN": 535.48, "HSE06": 535.48, "PBEsol": 535.65}}, "standard_deviation_of_those_atoms'_levels_in_r²SCAN_eV": {"Hf": 0.1, "O": 0.33}, "electronic_permittivity_in_the_slab's_middle_in_r²SCAN": 4.5, "change_of_the_vacuum_level_from_the_clean_face's_in_r²SCAN_eV": -0.97}, "lines": [{"line": "N 1s", "atom": "N1", "which_is": "N in N2H4, bonded to 2 H and N, and to Hf of the surface", "atoms_like_it_with_itself": 1, "bond_lengths_ang": {"H": [1.02, 1.04], "N": [1.46], "surface Hf": [2.44]}, "hydrogen_bonds": ["donated to O, 1.88 Å from the H"], "height_over_the_clean_face's_outermost_heavy_atom_ang": 0.9, "binding_energy_eV": {"r²SCAN": 406.53, "HSE06": 406.62, "PBEsol": 406.5}, "shifts": [{"from": "free N2H4's N bonded to 2 H and N", "eV": {"r²SCAN": 0.57, "HSE06": 0.63, "PBEsol": 0.5}, "initial-state_part_in_r²SCAN_eV": 2.55, "final-state_part_in_r²SCAN_eV": -1.98}], "in_r²SCAN": {"bader_charge_without_and_with_the_hole_e": [-0.88, -0.97], "species'_gain_of_bader_electrons_with_the_hole": 0.24, "correction_for_the_hole's_images_already_included_eV": 2.46}}, {"line": "N 1s", "atom": "N2", "which_is": "N in N2H4, bonded to 2 H and N, and to Hf of the surface", "atoms_like_it_with_itself": 1, "bond_lengths_ang": {"H": [1.02, 1.02], "N": [1.46], "surface Hf": [2.48]}, "height_over_the_clean_face's_outermost_heavy_atom_ang": 0.9, "binding_energy_eV": {"r²SCAN": 407.08, "HSE06": 407.17, "PBEsol": 407.04}, "shifts": [{"from": "free N2H4's N bonded to 2 H and N", "eV": {"r²SCAN": 1.13, "HSE06": 1.17, "PBEsol": 1.03}, "initial-state_part_in_r²SCAN_eV": 3.02, "final-state_part_in_r²SCAN_eV": -1.89}], "in_r²SCAN": {"bader_charge_without_and_with_the_hole_e": [-0.88, -0.98], "species'_gain_of_bader_electrons_with_the_hole": 0.22, "correction_for_the_hole's_images_already_included_eV": 2.46}}, {"line": "Hf 4f7/2", "atom": "Hf3", "which_is": "surface Hf bonded to 6 O, and to N of the species", "atoms_like_it_with_itself": 2, "bond_lengths_ang": {"O": [2.05, 2.11, 2.12, 2.15, 2.15, 2.15], "species N": [2.48]}, "height_over_the_clean_face's_outermost_heavy_atom_ang": -1.4, "binding_energy_eV": {"r²SCAN": 21.66, "HSE06": 21.64, "PBEsol": 21.31}, "shifts": [{"from": "the substrate's own line", "eV": {"r²SCAN": 0.09, "HSE06": 0.11, "PBEsol": 0.07}, "initial-state_part_in_r²SCAN_eV": 0.01, "final-state_part_in_r²SCAN_eV": 0.08}], "in_r²SCAN": {"bader_charge_without_and_with_the_hole_e": [2.62, 2.75], "range_of_the_like_atoms'_initial-state_shifts_from_this_one_eV": [0.0, 0.08], "correction_for_the_hole's_images_already_included_eV": 2.16}}], "agreement_of_the_functionals": {"shifts_whose_sign_they_agree_on": 2, "shifts_whose_sign_they_disagree_on": 0, "other_shifts_within_0.1_eV_of_zero_in_one_or_more": 1, "their_mean_span": "0.10 eV, or 17% of the shifts' mean size"}, "clean_face's_top_atoms'_binding_energies_in_r²SCAN_eV": ["Hf bonded to 6 O, 1.4 Å deep: 21.67", "Hf bonded to 7 O, 1.4 Å deep: 21.33"], "structure": {"about": "In Å, with z along the outward normal. The atoms with lines are numbered, and the rest of the species and the slab's nearest atoms follow.", "cell_ang": [[11.87, 0.0, 0.0], [-4.945, 11.033, 0.0], [0.0, 0.0, 21.0]], "atoms": ["N1 0.00 0.00 0.00", "N2 1.19 -0.83 -0.01", "Hf3 1.86 -1.45 -2.32", "H -0.43 -0.03 0.92", "H 0.30 0.98 -0.19", "H 0.91 -1.76 0.29", "H 1.87 -0.48 0.67", "O 0.80 2.63 -0.93", "O -0.09 -2.03 -2.01", "O 3.12 0.08 -3.05", "O 2.29 -3.46 -2.84", "O 1.50 -1.58 -4.44", "O 0.69 0.35 -2.47", "O 3.76 -1.90 -1.45", "Hf -1.28 -0.26 -2.06", "O -1.89 1.83 -1.45", "Hf 1.96 1.96 -2.44", "O 0.20 -4.50 -0.90", "Hf -0.67 3.66 -1.84", "Hf 2.79 0.02 -5.19", "Hf 2.62 -3.41 -4.94", "O -2.48 -1.83 -1.34", "Hf 4.96 -0.02 -1.82", "O 3.91 -1.83 -5.10", "Hf 4.33 -3.93 -2.06"]}, "run_times": ["the ground state of a slab in VASP, in PBEsol and then r²SCAN and then HSE06, with its answer to a field (114 atoms): 3,482 s on 16 vCPUs (Intel Xeon).", "a core hole of a slab in VASP, in PBEsol and then r²SCAN and then HSE06, 3 runs (114 atoms): 1,732 to 2,061 s each on 16 vCPUs (AMD EPYC)."]}